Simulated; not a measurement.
{"formula": "Ba2LaSbO6", "space_group": "R-3", "property": "lattice thermal conductivity", "of": {"temperature_K": 600}, "method": {"name": "the phonons' Boltzmann equation with three-phonon, four-phonon and isotope scattering, and wave-like tunnelling between branches, on forces from r²SCAN", "program": "The DFT code, phono3py 4.13 and FourPhonon 1.3, with our own scripts for the force constants", "known_error": "In our tests near 300 K, some in PBEsol, crystals that were too anharmonic for this method or had imaginary modes came out at 0.3 to 4 times the measured value."}, "notes": ["The crystal is taken as perfectly ordered, and any mixing of its elements on one kind of site, as in a solid solution, would usually lower the conductivity, and greatly if their masses differ widely.", "Wavevectors q are in the reciprocal axes of the conventional cell.", "The values leave out spin–orbit coupling.", "The remaining notes are on the crystal's structure and ground state.", "The gap in r²SCAN is typically 20 to 30% too narrow, by our tests."], "caution": "Some of these results are doubtful; see the notes after them.", "values": {"conductivity_W_per_m_K": null}, "structure": {"cell": {"a": 6.14, "c": 14.852}, "sites": [["Ba", "6c", 0, 0, 0.2517], ["La", "3a", 0, 0, 0], ["Sb", "3b", 0, 0, 0.5], ["O", "18f", 0.031, 0.4669, 0.2441]], "relaxed_in": "r²SCAN", "starting_structure": "a calculated one from the Materials Project"}, "ground_state": {"method": "r²SCAN", "program": "dft", "energy_above_hull_meV_per_atom": 0, "magnetic_order": "none"}, "notes_on_the_results": {"notes": ["The conductivity isn't settled, since at 600 K the calculated widths of its phonons are on average 12.8% of their frequencies, and we trust this perturbation theory only up to 8%. Without four-phonon scattering, whose calculated rates are unsure once they are so high, the mean width would be 6.6%. The fitted force constants give no imaginary phonon.", "The solution itself came to 0.83 W/(m K), as a mean over directions. That and the figures below may be far off, and count as no values. In our tests, crystals that were too anharmonic mostly came out at 0.4 to 0.9 times their measured conductivities, but CuI at 4 times. The force constants were fitted to the forces in 142 randomly displaced supercells, with Born charges found by perturbation theory with r²SCAN.", "By direction, the solution came to 0.84 W/(m K) in the plane of a and b, and 0.81 along c.", "The heat capacity is 2.43 MJ/(m³ K). In displacements as large as classical thermal motion's, the cubic forces are 21% of the harmonic ones. The strongest bonds set that figure, which says little of a loosely held atom. Over all the modes, most of which carry little heat, the phonons' widths are on average 12.8% of their frequencies, and would be 6.6% without four-phonon scattering. Four-phonon collisions make 40% of the scattering of those that carry the heat.", "Half of the heat is carried by phonons below 134 cm⁻¹, and nine tenths below 417, in a spectrum that reaches 720 and whose widest gap runs from 423 to 506. Half is carried by free paths of over 0.60 nm, in modes that hold 9.5% of the heat capacity. Half is carried by phonons that are faster than 1.8 km/s, and half by those that live longer than 0.37 ps. These medians follow whichever modes still carry the heat, so more scattering can raise them.", "By frequency, in steps of 100 cm⁻¹ from zero, the shares of the heat are 35, 38, 7, 8, 3 and 8%, with 2% above 600. By branch, counted from the lowest at each wavevector, the first 6 carry 10, 12, 4, 2, 3 and 3%, and the other 24 together 66%.", "These are the 8 modes with the largest shares of the heat on this mesh of 1,215 wavevectors, each with its number of equivalent wavevectors, its frequency, speed and lifetime, and their joint share: branch 2 at q = (1/9, 0, 0), ×6, 20 cm⁻¹, 2.8 km/s, 1.3 ps, 0.8%; branch 3 at q = (0, 0, 1/5), ×2, 24 cm⁻¹, 5.2 km/s, 1.8 ps, 0.7%; branch 2 at q = (0, 1/9, 2/5), ×6, 30 cm⁻¹, 2.6 km/s, 2.1 ps, 0.7%; branch 1 at q = (1/9, 0, 1/5), ×6, 21 cm⁻¹, 3.3 km/s, 0.90 ps, 0.6%; branch 3 at q = (0, 0, 2/5), ×2, 46 cm⁻¹, 4.8 km/s, 1.7 ps, 0.6%; branch 1 at q = (1/9, 0, 2/5), ×6, 30 cm⁻¹, 2.7 km/s, 1.4 ps, 0.5%; branch 2 at q = (0, 1/9, 1/5), ×6, 20 cm⁻¹, 2.3 km/s, 1.4 ps, 0.5%; branch 1 at q = (1/9, 0, 0), ×6, 14 cm⁻¹, 2.5 km/s, 0.99 ps, 0.5%. The modes nearest Γ also stand for the longer waves that the mesh misses, so their shares, and those of the lowest frequencies, depend on the mesh. The four-phonon rates are sampled at random, so the lifetime and share of a mode that is scattered mostly that way can be far off.", "It would be 39% higher without four-phonon scattering, the same with one isotope of each element, and 1% lower by relaxation times, which treat every collision as resisting the flow. Tunnelling between modes gives 59% of it, or 0.49 W/(m K), which is left out of the shares of the heat above. In grains of 100 nm, whose walls scatter every phonon, it is 0.83 W/(m K), or 100% as much. Of the heat in those grains, tunnelling aside, half is carried below 134 cm⁻¹ and nine tenths below 418, and the lowest three branches carry 26%. With the bulk crystal's tunnelling, the conductivity within such a grain is 0.84 W/(m K) along a, 0.84 along b and 0.81 along c. Tunnelling isn't calculated again for the mean values without four-phonon scattering, with one isotope of each element and in grains, but is held at 0.49 W/(m K).", "By the fitted force constants, the lowest optical mode at Γ is 36 cm⁻¹, with 90% of its kinetic energy on O and 10% on Ba; and the lowest mode of the waves that double the cell, at q = (1/2, 0, 1/2), is 51 cm⁻¹, moving the atoms mostly perpendicular to c, with 60% of its kinetic energy on Ba, 22% on O and 18% on La. Under 40 cm⁻¹ the fit can be off by tens of cm⁻¹, and can hide a weak instability.", "At 600 K its phonons are strongly damped. Heat then also shifts their frequencies, which is left out, and can change the value by a third or more.", "A separate calculation of its harmonic spectrum, by frozen waves, found no imaginary mode at its own wavevectors."]}, "run_times": {"this_property": ["Drawing of randomly displaced supercells: 2 s on 4 vCPUs (AMD EPYC).", "r²SCAN single point, 124 runs: from 9 s (30 atoms, 4 k-points) to 38 s (40 atoms, 2×2×2 k-mesh) on 4 vCPUs (AMD EPYC), summing to 35 min.", "r²SCAN single point, 22 runs (50 atoms): from 8 s to 16 s (both of those: 2×2×2 k-mesh) on 16 vCPUs (AMD EPYC), summing to 4.1 min.", "r²SCAN DFPT permittivity and Born charges with their ground state (10 atoms, 4×4×4 k-mesh, further k-points of its own for the field's response): 11 s on 16 vCPUs (AMD EPYC).", "phono3py and FourPhonon, phonon Boltzmann transport with three-phonon scattering and randomly sampled four-phonon processes, after a fit of force constants to given forces (10 atoms, 1,215 three-phonon q-points): 5.0 min on 16 vCPUs (AMD EPYC).", "Together these used 4.8 vCPU-hours."]}}